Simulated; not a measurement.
{"formula": "YbPd2Al3", "space_group": "P6/mmm", "property": "barrier to an atom's migration", "of": {"atom": "Al", "mechanism": "vacancy", "path": "the easiest"}, "method": {"name": "r²SCAN in a supercell, on paths from nudged elastic bands in the learned potential PET-OMat", "program": "The DFT code, with UPET 0.3.1 and ASE 3.30 for the paths", "known_error": "For vacancies in eight pure metals in our tests, plain r²SCAN missed measured barriers by 0.12 eV on average."}, "notes": ["The barrier is the least energy, above the lowest form of one isolated vacancy, at which the hops that were found join into an endless path. The energy to make the vacancy, its binding to other defects, and zero-point motion are left out.", "The supercell has 72 atoms and repeats every 10.2 Å, with the crystal's lattice held. The vacancy is neutral, since the crystal is a metal.", "The potential's own figures and the size corrections come from structures that the learned potential PET-OMat relaxed and DFT didn't. The potential was trained on PBE.", "Each energy has its own size correction, for the strain between the defect and its periodic copies, which the potential finds in a cell of 288 atoms.", "An element's sites are numbered in the order in which the structure lists them.", "The search follows a limited number of forms and hops, and can miss a lower path.", "Fixed settings of the search for hops, unless a run says otherwise: BFGS relaxes the defect's forms to 0.015 eV/Å or for 150 steps, whichever comes first. Each hop is first relaxed halfway along, in up to 5 of the roomiest ways past the atoms in between. Only hops that may bear on a barrier, and a few more, get a band, by one of those ways. Another way gets one only if its middle lies below that band's top, so a lower way can be missed. A band starts with 5 to 9 images between its ends, and has springs of 1 eV/Å² and the improved tangent. FIRE moves it to 0.3 eV/Å or for 25 steps, and then, with its top image climbing and looser limits for the others, to 0.04 eV/Å or for 80 steps. A band that passes a resting place is split there. A top image that hasn't settled is then moved on its own, by BFGS. A hop is given up if its ends relax to other places, if over 0.12 eV/Å is left on its top image, or if an atom jumps over 2.2 Å between images. In a larger cell BFGS relaxes each form and saddle to 0.01 eV/Å or for 110 steps, with a saddle kept from moving along its unstable mode, or along its band if none is found. It counts as lost there if its fastest atom's distance to one of its 4 nearest neighbours changes by over 0.3 Å. Any band still running 120 minutes into the search is stopped, and so is any relaxation at 180 minutes.", "Fixed settings of the denser bands in PET-OMat: up to 12 hops that still have no saddle, and may decide the easiest path or the barrier that was asked for, get such bands from two starts, and keep the lower. Those have 7 to 35 images between their ends, whatever number the run has set, and springs of 5 eV/Å². FIRE moves them whole for up to 250 steps, and only then do their top images climb, by BFGS. They are given up 220 minutes into the search, and in this potential the search's other two limits on time are 180 minutes longer than usual.", "Fixed settings of DFT's correction of a hop: it takes up to 10 quasi-Newton steps, which start from the potential's force constants and move no atom over 0.2 Å. They end once the next is predicted to change the energy by under 0.02 eV, or 0.06 after the last that is allowed, and that change is added. A saddle whose first forces reach 0.15 eV/Å (rms) is also tested by a step off it, if any step is left.", "The values leave out spin–orbit coupling.", "The remaining notes are on the crystal's structure and ground state.", "r²SCAN binds trivalent Yb too weakly, by about 0.6 eV for each Yb atom beyond its usual error, and divalent YbCl₂ by 0.4, in our tests against measurement. It also puts Yb's filled 4f levels too high, which narrows the gap of a compound of divalent Yb or closes it."], "caution": "The crystal's structure or ground state is in some doubt; see the notes after the results.", "values": {"barrier_eV": 0.9, "path_crosses_the_crystal": "along c", "hops_calculated_in_DFT": [{"between": "Al2 and Al1", "length_Å": 2.79, "direction": "in the ac plane", "saddle_above_the_lowest_form_eV": 0.9}], "neighbours_of_the_moving_atom": {"at_the_limiting_saddle": "2 Pd at 2.44 Å and 2 Al at 2.68 to 2.94 Å", "nearest_other_atom_there": "Yb at 3.02 Å", "nearest_Pd_there_had_they_not_moved": "2.39 Å", "nearest_Pd_when_it_is_on_its_lattice_site": "4 at 2.56 Å"}, "size_correction_in_the_barrier_eV": 0.0, "by_the_learned_potential_alone": {"barrier_eV": 0.7, "energies_along_the_limiting_hop_without_size_correction_eV": [0.0, 0.17, 0.49, 0.71, 0.59, 0.31, 0.15], "limiting_hop_bows_by_Å": 0.3}}, "structure": {"cell": {"a": 9.295, "c": 4.237}, "sites": [["Yb", "1a", 0, 0, 0], ["Yb", "2d", "1/3", "2/3", 0.5], ["Pd", "6l", 0.184, 0.368, 0], ["Al", "3f", 0.5, 0, 0], ["Al", "6k", 0.3042, 0, 0.5]], "relaxed_in": "r²SCAN", "starting_structure": "a measured one from the Crystallography Open Database"}, "ground_state": {"method": "r²SCAN", "program": "dft", "energy_above_hull_meV_per_atom": 0, "magnetic_order": "antiferromagnetic", "kind_of_order_is_decided_in_this_method": false}, "notes_on_the_results": {"notes": ["As the potential relaxes it, without DFT, the vacancy is lowest at Al2. It is 0.16 eV higher at Al1.", "The path that was followed crosses the crystal along c. With other hops, which only the potential followed here and puts no higher than the limiting one, a path crosses the crystal in all three directions. Only hops between Al's own sites were tried, though in an alloy a path through another element's may be lower.", "The supercell's net moment is 0.0 μB with the vacancy at rest, and 0.0 at the saddle. Each was started from one pattern of spins, and other states of the spins or orbitals, which weren't searched, could shift the barrier.", "On the potential's vacancy and saddle, r²SCAN found forces of 0.05 eV/Å (rms). Relaxing them in r²SCAN moved atoms by up to 0.11 Å. That took 1 step for the vacancy and 1 step for the saddle.", "Of 3 candidate hops, the potential has a finished band for 2. With no correction for the cell's size, it has the limiting hop's top at 0.71 eV. The lowest hop that this calculation left to the potential is one from Al2 to Al2, of 2.83 Å along a, with its top at 0.51 eV. Those with no finished band include one from Al2 to Al2, of 3.64 Å along a, whose roughly relaxed middle lies at 2.23 eV.", "Joining hops into one network in all three directions takes 0.91 eV without a size correction, by a calculation that rests partly on structures which only the potential relaxed.", "PET-OMat takes no spins as input, and learned mostly from parallel ones. PET-OMat learned Yb at one fixed valence.", "In the supercell the potential has 0.71 eV for the saddle that limits its own easiest path, and on the same structures, with no atom moved, a second potential, MACE-MPA-0, has 0.73 eV.", "The remaining notes are on the crystal's structure and ground state.", "The magnetic order is undecided, since the lowest states are too close to rank with confidence. DFT often gives a metal weak moments that the real one lacks, so this one's may not be real.", "Spin–orbit coupling takes the ground state's density of states at the Fermi level from 1.04 to 1.70 per eV per atom. So large a change may come from a sharp peak, and is then unreliable.", "Spin–orbit coupling takes the ground state's largest spin moment from 0.29 to 0.20 μB."]}, "run_times": {"this_property": ["The learned potential PET-OMat, relaxations and nudged elastic bands for a vacancy's hops, then single points of the smaller cell in MACE-MPA-0 (71 atoms, at least 2 paths, minima and saddles relaxed again with 287 atoms): 1.7 min on 16 vCPUs (AMD EPYC).", "The learned potential PET-OMat, finite-difference Hessian to precondition DFT's steps, 2 runs (71 atoms): 45 to 46 s each on 4 vCPUs (AMD EPYC).", "r²SCAN single point, 4 runs (71 atoms, 48 k-points, spin-polarised): 10 to 20 min each on 16 vCPUs (AMD EPYC), summing to 58 min.", "Together these used 16 vCPU-hours."]}}